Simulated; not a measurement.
{"formula": "UNp2F11", "space_group": "Ibam", "property": "electric field gradients and quadrupole couplings", "method": {"name": "r²SCAN+U (U = 1 eV on uranium and 1 eV on Np)", "program": "dft", "known_error": "In our tests on 74 crystals, none a known magnet or with a U, 83 quadrupole couplings lay typically 10% from the measured ones, but small ones can be far off, and in four salts with nearly degenerate d orbitals Fe's Mössbauer splittings were mostly 1.6 to 3 times too large."}, "notes": ["The gradients are for atoms at rest. Vzz is the tensor's principal value of largest size. A site's number counts its element's sites in the structure's order.", "Spin–orbit coupling is left out, which can move the gradients at and beside U and Np. In our tests it moved some heavy elements' by next to nothing, and Bi's in Bi₂Se₃ by over half.", "The gradients are those of the magnetic state, whose order, uneven filling of the orbitals or slight distortion can give a site a gradient or an asymmetry that the structure's symmetry forbids. Where it makes a site's atoms differ, the largest is given.", "The remaining notes are on the crystal's structure and ground state.", "The ground state's moments on uranium and neptunium are the spins alone, without the orbital moments that spin–orbit coupling brings. The real moments on uranium and neptunium, and their order, may be quite different, or they may vanish.", "r²SCAN+U can choose the wrong magnetic order, or give one to a crystal that really has none."], "caution": "The crystal's structure or ground state is in some doubt; see the notes after the results.", "values": {"sites": {"U": {"Vzz_1e21_V_per_m2": null}, "Np": {"Vzz_1e21_V_per_m2": null}, "F1": {"Vzz_1e21_V_per_m2": 5.97, "asymmetry": 0.39, "Vzz_axis": "towards a neighbouring Np"}, "F2": {"Vzz_1e21_V_per_m2": 5.87, "asymmetry": 0.04, "Vzz_axis": "towards a neighbouring Np"}, "F3": {"Vzz_1e21_V_per_m2": 6.36, "asymmetry": 0.33, "Vzz_axis": "along its bonds to Np and U"}, "F4": {"Vzz_1e21_V_per_m2": 6.12, "asymmetry": 0.21, "Vzz_axis": "towards a neighbouring U"}}}, "structure": {"cell": {"a": 8.401, "b": 10.71, "c": 11.098}, "sites": [["U", "4a", 0, 0, 0.25], ["Np", "8j", 0.1417, 0.3193, 0], ["F", "4d", 0.5, 0, 0], ["F", "8j", 0.1303, 0.7159, 0], ["F", "16k", 0.09, 0.1692, 0.1432], ["F", "16k", 0.2147, 0.0688, 0.3605]], "relaxed_in": "r²SCAN+U (U = 1 eV on uranium and 1 eV on Np)", "starting_structure": "a calculated one from the Alexandria database"}, "ground_state": {"method": "r²SCAN+U", "program": "dft", "energy_above_hull_meV_per_atom": 66, "magnetic_order": "ferromagnetic", "kind_of_order_is_decided_in_this_method": false}, "notes_on_the_results": {"notes": ["In 10²¹ V/m², Vzz comes out as +17.3 (asymmetry 0.28) at U and +38.8 (asymmetry 0.16) at Np. That isn't given as a value, since the f shell may be partly filled, and this calculation can't be relied on for which of its orbitals are filled.", "By Löwdin's projections, F1's p orbital along the axis of Vzz holds 1.78 electrons, and the two across it 1.88 each on average; F3's p orbital along the axis of Vzz holds 1.78 electrons, and the two across it 1.89 each on average; F4's p orbital along the axis of Vzz holds 1.78 electrons, and the two across it 1.89 each on average. These counts move charge from anions to cations, so they compare only between sites with like neighbours, and to about 0.03 electron. In our tests an imbalance of under 0.2 electron followed the gradient poorly.", "The remaining notes are on the crystal's structure and ground state.", "The magnetic order is undecided, since the lowest states are too close to rank with confidence.", "The electrons with a U may settle in several states, and this is the lowest that a search found in this cell.", "The ground state's Fermi level lies about 0.2 eV above a gap of about 0.8 eV, with 2 electrons between them for every 28 atoms, and about 0.2 eV below a gap of about 0.7 eV, with 2 holes between them for every 28 atoms.", "The crystal comes out as a metal with its U, which suits insulators: a U favours moments, and an order of charges or orbitals that would open a gap can be missed."]}, "run_times": {"this_property": ["r²SCAN+U single point with electric field gradients, 2 runs (28 atoms, spin-polarised): 2.6 min (108 k-points) and 4.6 min (6×6×6 k-mesh) on 16 vCPUs (Intel Xeon).", "r²SCAN+U single point (28 atoms, 192 k-points, spin-polarised): 3.1 min on 16 vCPUs (Intel Xeon).", "Together these used 2.8 vCPU-hours."]}}